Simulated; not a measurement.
{"formula": "MnNi2Rh", "space_group": "I-4m2", "property": "magnetocrystalline anisotropy and orbital moments", "method": {"name": "r²SCAN with spin–orbit coupling, in the projected form, by second variation, summed by tetrahedra", "program": "dft", "known_error": "On 20 ferromagnetic metals in our tests, given their measured structures and orders, it had the measured easy direction for 16 and the anisotropy constant within a factor of two for 10, but another order can reverse its sign. r²SCAN has no unique form for spins that can tilt. On 60 random magnets with small cells, in the DFT code but with smearing, older PAW data and coarser k-meshes, the spin–orbit part in its multicollinear form, which we trust less, differed from the projected form's by a median of 21%, and had the other sign for 6. In the projected form, second variation came within 10% of self-consistent runs for 56 of the 58 of those that had both."}, "notes": ["The anisotropy is for 0 K, and includes the dipolar energy. We haven't tested the orbital moments against measurements.", "The remaining notes are on the crystal's structure and ground state.", "r²SCAN can give a metal moments that are too large, or that the real one lacks, and can choose the wrong order."], "structure": {"cell": {"a": 3.632, "c": 7.316}, "sites": [["Mn", "2a", 0, 0, 0], ["Ni", "2b", 0, 0, 0.5], ["Ni", "2c", 0, 0.5, 0.25], ["Rh", "2d", 0, 0.5, 0.75]], "relaxed_in": "r²SCAN", "starting_structure": "a calculated one from the Alexandria database"}, "values": {"anisotropy_constant_MJ_per_m3": -1.11, "anisotropy_energy_meV_per_magnetic_atom": -0.17, "easy_plane_at_right_angles_to": "c", "direction_is_clear_of_the_k_point_error": true, "orbital_moments_μB": {"spins along c": {"Mn": 0.016, "Ni1": 0.029}, "spins along a": {"Mn": 0.022, "Ni1": 0.035}}}, "ground_state": {"method": "r²SCAN", "program": "dft", "energy_above_hull_meV_per_atom": 59, "magnetic_order": "antiferromagnetic"}, "notes_on_the_results": {"notes": ["In the calculated order, spins are parallel out to 3.63 Å, and opposed in all of the Mn–Ni1 pairs at 3.66 Å and in all of the Mn–Mn pairs at 4.47 Å. An element's sites are numbered as they come in the structure. The real crystal's pattern can be another.", "Spin–orbit coupling is added to the collinear state by second variation. In r²SCAN the spin moments within atomic spheres are Mn ±3.56, Ni1 ±0.72 μB. The magnetic atoms are taken to be those of Mn and Ni1.", "The spins lie in the plane at right angles to c. Along c they cost 0.167 meV per magnetic atom more, so K = −1.11 MJ/m³, to within about 0.06 from the k-points and how they are summed.", "In meV per magnetic atom, the energy along a less that along c is made of −0.084 from spin–orbit coupling in second variation with smearing, −0.001 from removing the smearing and −0.081 from the dipolar fields between the atoms (without a sample's shape). Half the change in each element's spin–orbit energy is Mn −0.020, Ni +0.077, Rh −0.139. That splits what two elements cause together equally between them, and would add up to the first part if second order were exact.", "Orbital moments are means over a site's atoms, projected on orthogonalised (Löwdin) atomic orbitals, in second variation, and positive where parallel to the atom's spin.", "The dipolar part is summed over the spin density of the run without spin–orbit coupling. It leaves out each atom's field on itself, taking an atom to be all the points that lie nearest to it.", "In its projected form, r²SCAN sees the spin density only along the direction that is being tested, so a tilt of the spins away from that direction has no exchange field.", "The finest k-mesh has 3,456 points. The directions' energies are summed on it by tetrahedra, which have no smearing but converge more slowly with the k-mesh. The density, the spin and orbital moments and the elements' shares have a Gaussian smearing of 0.1 eV. The PAW data and the cutoff, of 528 eV, are the defaults of the DFT code."]}, "run_times": {"this_property": ["r²SCAN single point (8 atoms, 432 k-points, spin-polarised): 26 s on 4 vCPUs (Intel Xeon).", "NumPy and SciPy, dipolar sum over the spin density: 4 s on 4 vCPUs (Intel Xeon).", "r²SCAN single point with force-theorem magnetic anisotropy, continued from the converged state (8 atoms, 432 k-points, 3,456-point k-mesh for the non-self-consistent bands, spin-polarised): 4.2 min on 4 vCPUs (Intel Xeon).", "Together these used 19 vCPU-minutes."]}}